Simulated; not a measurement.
{"title": "Selective deposition: HfCp(NMe₂)₃ [(cyclopentadienyl)tris(dimethylamido)hafnium] on a layer of the inhibitor triazole [1,2,4-triazole] on amorphous HfO₂ with 6.7 OH per nm²", "layer": {"each_molecule_binds_by": "triazole + OH* → C₂H₂N₃* + H₂O", "molecules_in_the_full_cell": 5, "molecules_per_nm2": 4.2, "note": "The layer is taken as given here, whether or not it would form and last at a process's temperature."}, "notation": "A star marks what is bound to the surface, and an inhibitor's group is written as its formula in square brackets.", "series": [{"series": "Selective deposition: HfCp(NMe₂)₃ [(cyclopentadienyl)tris(dimethylamido)hafnium] on a layer of triazole [1,2,4-triazole] on each surface", "what_changes": "the surface"}, {"series": "Selective deposition: each precursor on a layer of triazole [1,2,4-triazole] on amorphous HfO₂ with 6.7 OH per nm²", "what_changes": "the precursor"}, {"series": "Selective deposition: HfCp(NMe₂)₃ [(cyclopentadienyl)tris(dimethylamido)hafnium] on a layer of each inhibitor on amorphous HfO₂ with 6.7 OH per nm²", "what_changes": "the inhibitor"}], "method": {"slab": "The slab was cut from a glass that the learned potential PET-MAD-S 1.6 quenched from the melt, and that r²SCAN+rVV10 relaxed to zero stress. Its lower part is held, and carries three split water molecules. That potential placed the water, and annealed the slab, and r²SCAN+rVV10 then chose among several forms. Learned potentials proposed the layer's packing. For this record DFT relaxed all but the 49 held atoms of the slab's 130 (Hf₂₈C₁₀H₁₉N₁₅O₅₈), in a periodic cell of 11.05 by 10.82 Å at 92° (1.19 nm²) that is 32.5 Å high. Those atoms and that height are the full layer's.", "dft": "Plane-wave PAW DFT, with a cutoff of 540 eV (around which the plane waves fade out), the Γ point alone, Gaussian smearing of 0.01 eV and a dipole correction. Each gas is one molecule in a box, at the same cutoff. Structures were converged on r²SCAN+rVV10's own forces, to 0.05 eV/Å, or at worst 0.1, unless a doubt says otherwise, by our optimiser, in which a learned potential only chooses the next point. Each energy is then a single point with a search for lower electronic states, magnetic ones included. The values in HSE06-D3(BJ), optB88-vdW, rev-vdW-DF2 and ωB97M-V are such single points on r²SCAN+rVV10's structures, and not those methods' own minima or saddles.", "search": "The structures were proposed by the potential PET-MAD (PET-MAD-S 1.6, learned from r²SCAN without spin), with D3(BJ) added. For binding, the whole precursor was dropped on the layer from up to 32 starts, and the lowest were briefly annealed with the layer. A reaction's own start counts as bound too, unless the potential's way in to it has a hump that would hinder it. A lower start behind such a hump is noted, or listed as a reaction if it binds by over 1.8 eV. Each search's energies count from the lowest, in DFT, of a few forms of the layer alone, among them any lower one that it had itself made. These reactions were searched, unless a note says otherwise: the sort that is fastest on the clean face and up to two others, at the roomiest places that the layer leaves, and the likeliest of a few sorts of attack on the inhibitor. For each, the precursor was lowered into the layer from up to 32 starts, held with its bonds half made, and annealed. The lowest structures were climbed to saddles, or scanned along those bonds. Where the top was low, the precursor was also drawn back out by stages, to look for a higher point on its way in. DFT then converged the best path's top and its products, but didn't follow the path between them. A saddle has a negative curvature in DFT along the reacting bonds, and may have soft unstable motions besides. Where none was reached, the top is a structure that springs held, without the springs' energy, which can lie above or below the true saddle. Where the way in has a top too, the values are for the one whose free energy at 500 K is estimated to be higher, and each rate takes whichever is higher by its own method and temperature. A second learned potential also annealed some of the best structures, and its structure is used where DFT found that clearly lower. A lower pose or path, or another reaction altogether, may exist.", "warnings": "The optimiser's points go through the program's interface for dynamics, which can warn of a trajectory's energy whenever the search jumps to an unrelated structure. A real change of electronic state at a given structure shows against its single point, and is then listed as a doubt.", "states": "All of these are r²SCAN+rVV10's, unless a key names another method. An atom's number is its place in the cell, and a bonded neighbour is any atom within about 1.3 times the sum of the covalent radii, which at a saddle can be a mere contact. Energies count from the surface before the step, with any arriving gas far away. A slab's gap and edges are those of the whole thin slab at its k-points, surface states and underside included, so they aren't the material's own. The dipole is the whole cell's, and is positive where its positive end is on top. The room above a site is the mean distance to the inhibitors' nearest heavy atom from points 1.5, 3 and 4.5 Å above it, each counted up to 6 Å. Positions are those of the precursor and the atoms that hold it, with the vacuum along +z.", "rates": "Rates are by transition-state theory, from each named method's energies on r²SCAN+rVV10's structures, with a value for each temperature. The spread is the range of the methods' logarithms. rev-vdW-DF2 and optB88-vdW are close kin, so their agreement shows little. Gases are ideal, with their translation, rigid rotation, symmetry number and spin. Calculated vibrations are r²SCAN+rVV10's harmonic ones, of the whole molecule and of the surface's light atoms that it engages. A small imaginary one counts as real, and any under 50 cm⁻¹ is raised to that. Estimated vibrations come from a rule of ours, which turns a gas's rigid motions into soft vibrations and is fitted to calculated ones, so their prefactors are only typical ones. On 919 calculated states, most of them outside that fit, it misses the free energy's thermal part by 12% on average (about 13-fold in a rate at 280 °C), and by far more with bulky ligands, so it's shifted to match a like calculated state where there is one. For a bulky precursor that is bonded or reacting on an insulator's layer, that shift instead comes from fits of ours to how tightly its structure is held, made on about 4,000 calculated states. With each face left out in turn, they miss those states' thermal part by 5% on average (about threefold in a rate at 250 °C). They're less sure in the most crowded states, and at a top that is no saddle. Every site is taken to cover 0.2 nm², to match the calculated one, to ignore its neighbours and to trap each molecule that strikes it while it's empty. Desorption follows from that by detailed balance. “At once” marks a constant over kT/h, about 10¹³ s⁻¹, where this theory fails and no spread is given. A reaction's rate is how fast an unreacted site is converted for good, if that were its only reaction. A product can fall back until its by-product leaves, or until a further step uses it up, which is assumed to take a second. Only the time that a site spends unreacted is counted, so a rate can exceed that step's. The rate includes the wait for a molecule, so it can't exceed the collisions, and methods that all reach that limit may still differ on the barrier. Tunnelling, other conformers and a weakly bound molecule's free gliding are left out, so the spread isn't the whole error. These are single steps on an ideal face, and not rates of growth."}, "known_errors": ["This method's transition states missed our check against measurements: r²SCAN+rVV10 put 18 of 19, mostly of small molecules on silicon and metals, lower against the gas than experiments do, and was off by 0.38 eV on average (76% of their mean size, or 3.7 decades in a rate at 250 °C), and rev-vdW-DF2 by 0.30 eV (59%). A second check judged r²SCAN+rVV10's mean errors by pass marks that we fixed beforehand. Its measurements are mostly of small molecules, and its desorptions mostly of weakly bound ones, near 200 K. The 55 free-energy barriers to desorption from metals were 22% off, mostly too high, which passes, but is no better than guessing one value for all (rev-vdW-DF2 was 30% off, mostly too low, and misses). Without Au and Ag r²SCAN+rVV10's error is 32%, which would miss. The 31 on bare oxides and graphite were 18% off, which passes (rev-vdW-DF2 was 29% off, and misses). The 20 prefactors of desorption were 1.5 decades off, mostly too high, which only just passes, but is no better than guessing one value for all. The 16 free-energy barriers to a first reaction on metals were 26% off, mostly too low, which misses (rev-vdW-DF2 was 26% off, mostly too low, and misses). The 14 free-energy barriers to a layer's decomposition on metals were 51% off, mostly too high, which misses, and is no better than guessing one value for all (rev-vdW-DF2 was 50% off, and misses). The worst was four times too high, in a perfect layer that left its fragments no free site, and 3 more layers gave no value. The 10 chances that a precursor reacts at a collision were 4.2 decades off, too high in 8, which misses, and is no better than guessing one value for all (rev-vdW-DF2 was 4.0 decades off, too high in 8, and misses). About half of those references are our estimates from the dose that saturates a face, whereas the calculation is for its best site. The 12 chances that H₂ or CH₄ reacts at a collision with a metal were 1.6 decades off, too high in 12, which passes (rev-vdW-DF2 was 1.0 decades off, too high in 10, and passes). The 43 full layers' densities were 27% off, which misses. On metals the outcome was right for 42 of 43 molecules that react on heating, and 18 of 27 that leave whole, which misses. Another 5 of its slowest cases hadn't ended. No rate was checked for a precursor of Mo, Ru or Hf, on a native oxide, or for any precursor on a layer.", "The layer is one packing in a small periodic cell, on an ideal slab, and a missing molecule repeats in every cell. A real layer has a range of gaps, and boundaries and dirt, and can spread aside to make room. A co-reactant can also change it, as by hydrolysing a silane's remaining ligands. So these numbers don't say whether a real film grows. No barrier in a layer has been checked against a measurement.", "Forty cases on layers were searched again, from another seed and with twice the effort. In r²SCAN+rVV10, 76 bound states moved by 0.06 eV on average (5% of the binding), and three were lower by 0.2 to 0.9 eV. 126 reactions' tops moved by 0.15 eV (13% of their mean distance from the gas's level): 12 were lower by 0.2 to 1.3 eV, and 14 higher by 0.2 to 1.0. So the fastest rate at 250 °C moved over a hundredfold on 17 of 75 faces. Both searches share their potentials and their rules for sites, and can miss the same path.", "Outside the rates, energies are electronic ones, extrapolated to no smearing, with no zero-point, thermal or entropy terms and no spin–orbit coupling. They hold for this slab and coverage, and the slab's size wasn't varied for this case.", "These are calculated steps on ideal slabs, and no forecast of whether or where a film grows, even where the methods agree. A rule that we built on such steps called 22 of 50 published cases of selective deposition rightly (44%), where always saying “no selectivity” gets 25."], "doubts": ["This is one patch of 1.2 nm² of one glass, whose sites differ from each other and from other patches'."], "on_the_full_layer": {"the_layer_alone": {"room_above_the_roomiest_site_Å": 2.7, "gap_eV": {"r²SCAN+rVV10": 4.06, "HSE06-D3(BJ)": 5.17}, "band_edges_from_the_vacuum_eV": {"r²SCAN+rVV10": {"highest_filled": -6.97, "lowest_empty": -2.91}, "HSE06-D3(BJ)": {"highest_filled": -7.65, "lowest_empty": -2.48}}, "dipole_e_Å": -0.28}, "binding": {"value": {"quantity": "adsorption energy of the whole precursor, which is negative where it binds", "eV": {"r²SCAN+rVV10": -1.0, "HSE06-D3(BJ)": -0.96, "optB88-vdW": -1.18, "rev-vdW-DF2": -0.8, "ωB97M-V": -1.15}, "agreement": "The slab's 5 methods with dispersion agree on the sign, and span 0.38 eV, or 38% of r²SCAN+rVV10's value."}, "held_by": "bonding of its Hf to an inhibitor's N", "shortest_distances_Å": {"its Hf to an inhibitor's N": 2.68}, "height_of_its_Hf_above_the_undisturbed_layer's_highest_heavy_atom_Å": 1.6, "bader_charge_of_the_bound_molecule_e": 0.03}, "reactions": [{"sort": "exchange of its NMe₂ with the face's O–H", "equation": "O–H* + HfCp(NMe₂)₃ → O–Hf(C₅H₅)(NMe₂)₂* + HNMe₂"}, {"sort": "an attack at the N that anchors the inhibitor, with a ligand going to the face's Hf", "equation": "[C₂H₂N₃]* + HfCp(NMe₂)₃ → NMe₂* + [C₂H₂N₃]Hf(C₅H₅)(NMe₂)₂*", "outcome": "DFT converged a saddle. On the way in between the inhibitors, the potential found no hump that lay above both its own top of the reaction and a level 1.1 eV under the gas.", "doubts": ["Some of these results are doubtful; see the notes after them."], "values": [{"quantity": "energy of the saddle, from the layer and the gas apart", "eV": {"r²SCAN+rVV10": 0.97, "HSE06-D3(BJ)": 1.01, "optB88-vdW": 0.77, "rev-vdW-DF2": 1.2, "ωB97M-V": 0.81}, "agreement": "The slab's 5 methods with dispersion agree on the sign, and span 0.43 eV, or 44% of r²SCAN+rVV10's value."}, {"quantity": "barrier, from the bound precursor to the saddle", "eV": {"r²SCAN+rVV10": 1.97, "HSE06-D3(BJ)": 1.97, "optB88-vdW": 1.94, "rev-vdW-DF2": 2.0, "ωB97M-V": 1.95}, "agreement": "The slab's 5 methods with dispersion span 0.06 eV, or 3% of r²SCAN+rVV10's value."}, {"quantity": "reaction energy with all the products on the surface, from the layer and the gas apart", "eV": {"r²SCAN+rVV10": -0.53, "HSE06-D3(BJ)": -0.57, "optB88-vdW": -0.73, "rev-vdW-DF2": -0.33, "ωB97M-V": -0.65}, "agreement": "The slab's 5 methods with dispersion agree on the sign, and span 0.40 eV, or 75% of r²SCAN+rVV10's value."}], "states": [{"state": "the reaction's top", "energy_eV": 0.97, "lengths_Å": {"Hf131–N125": 2.38, "N143–Hf72": 2.63, "Hf131–N143": 2.79, "N125–Hf72": 4.11}, "height_of_its_Hf_above_the_undisturbed_layer's_highest_heavy_atom_Å": 0.2, "bonded_neighbours_Å": {"Hf72": "O59 2.04, O75 2.06, O63 2.08, O76 2.09, O67 2.40, O66 2.44, N143 2.63", "N125": "C126 1.34, C124 1.36, Hf131 2.38", "Hf131": "N152 2.04, N161 2.06, N125 2.38, N143 2.79, C136 2.52, C134 2.53, C135 2.53, C133 2.54, C132 2.55", "N143": "C144 1.45, C142 1.47, Hf72 2.63, Hf131 2.79"}, "bader_charges_e": {"Hf72": 2.7, "N125": -1.31, "Hf131": 2.35, "N143": -1.2}, "gap_eV": {"r²SCAN+rVV10": 2.43, "HSE06-D3(BJ)": 3.36}, "dipole_e_Å": 0.19}, {"state": "the products on the surface", "energy_eV": -0.53, "lengths_Å": {"Hf131–N125": 2.37, "N143–Hf72": 2.16, "Hf131–N143": 4.66, "N125–Hf72": 4.99}, "height_of_its_Hf_above_the_undisturbed_layer's_highest_heavy_atom_Å": 1.0, "bonded_neighbours_Å": {"Hf72": "O75 2.07, O59 2.08, O76 2.10, O63 2.13, O67 2.39, O66 2.40, N143 2.16", "N125": "C126 1.36, C124 1.36, Hf131 2.37", "Hf131": "N152 2.04, N161 2.05, N125 2.37, N111 2.43, C132 2.53, C133 2.55, C136 2.55, C135 2.59, C134 2.59", "N143": "C144 1.45, C142 1.46, Hf72 2.16"}, "bader_charges_e": {"Hf72": 2.69, "N125": -1.32, "Hf131": 2.39, "N143": -1.22}, "gap_eV": {"r²SCAN+rVV10": 2.54, "HSE06-D3(BJ)": 3.48}, "dipole_e_Å": 0.52}], "positions_Å": {"the reaction's top": "O59 6.95 -0.37 13.69; O63 8.84 1.71 14.37; O66 6.55 2.17 15.11; O67 8.17 -2.18 15.01; Hf72 7.91 0.17 15.41; O75 9.90 -0.33 15.28; O76 6.14 0.22 16.52; C124 9.52 3.20 17.71; N125 10.09 2.11 18.29; C126 11.22 1.96 17.58; Hf131 9.78 0.71 20.19; C132 11.62 -0.94 20.82; C133 12.14 -0.13 19.80; C134 12.25 1.20 20.30; C135 11.80 1.20 21.63; C136 11.39 -0.12 21.95; H137 11.46 -2.00 20.76; H138 12.44 -0.48 18.82; H139 12.62 2.06 19.77; H140 11.73 2.06 22.28; H141 10.97 -0.43 22.89; C142 7.47 -1.16 18.42; N143 8.57 -0.34 17.90; C144 9.72 -1.22 17.86; H145 6.65 -0.55 18.79; H146 7.07 -1.87 17.68; H147 7.80 -1.77 19.27; H148 10.62 -0.72 17.51; H149 9.92 -1.67 18.86; H150 9.57 -2.11 17.21; C151 8.53 2.53 22.37; N152 9.23 2.45 21.10; C153 9.89 3.73 20.89; H154 7.78 3.34 22.34; H155 8.02 1.61 22.62; H156 9.23 2.77 23.19; H157 10.47 4.03 21.77; H158 10.58 3.71 20.04; H159 9.15 4.52 20.71; C160 8.76 -1.73 22.08; N161 8.55 -0.54 21.27; C162 7.13 -0.23 21.34; H163 8.08 -2.53 21.77; H164 9.77 -2.12 22.00; H165 8.55 -1.51 23.14; H166 6.88 0.69 20.81; H167 6.82 -0.09 22.39; H168 6.51 -1.05 20.94"}, "notes_on_the_results": {"doubts": ["Its saddle wasn't followed down to the reactants and the products."]}}], "not_searched": ["The clean face's reaction O–H* + HfCp(NMe₂)₃ → O–Hf(NMe₂)₃* + CpH wasn't searched here.", "The clean face's reaction HfCp(NMe₂)₃ → Hf(C₅H₅)(NMe₂)₂* + NMe₂* wasn't searched here."], "rates": {"celsius": [150, 250, 350], "gas_pressure_Pa": 10, "log10_collisions_with_a_site_per_second": [4.1, 4.1, 4.0], "the_whole_molecule": {"vibrations": "estimated", "entropy_of_adsorption_J_per_mol_K_at_250_C_and_1_bar": -244, "desorption": {"log10_prefactor_per_second_at_250_C": 20.6, "arrhenius_activation_energy_eV_at_250_C": {"r²SCAN+rVV10": 0.9, "optB88-vdW": 1.08, "HSE06-D3(BJ)": 0.86, "ωB97M-V": 1.04}, "log10_rate_constant_per_second": {"r²SCAN+rVV10": [9.9, 12.0, "at once"], "rev-vdW-DF2": [12.2, "at once", "at once"], "optB88-vdW": [7.8, 10.2, 11.9], "HSE06-D3(BJ)": [10.4, 12.3, "at once"], "ωB97M-V": [8.1, 10.5, 12.1], "spread": [4.4, null, null]}}, "log10_share_of_sites_taken_if_it_did_not_react": {"r²SCAN+rVV10": [-5.8, -7.9, -9.3], "rev-vdW-DF2": [-8.1, -9.8, -10.9], "optB88-vdW": [-3.6, -6.2, -7.9], "HSE06-D3(BJ)": [-6.2, -8.3, -9.6], "ωB97M-V": [-4.0, -6.5, -8.1], "spread": [4.5, 3.6, 3.0]}}, "reactions": [{"equation": "O–H* + HfCp(NMe₂)₃ → O–Hf(C₅H₅)(NMe₂)₂* + HNMe₂"}, {"equation": "[C₂H₂N₃]* + HfCp(NMe₂)₃ → NMe₂* + [C₂H₂N₃]Hf(C₅H₅)(NMe₂)₂*, where the inhibitor's group is in square brackets", "vibrations": "calculated and estimated", "over_its_transition_state_from_the_bound_molecule": {"log10_prefactor_per_second_at_250_C": 10.1, "arrhenius_activation_energy_eV_at_250_C": {"r²SCAN+rVV10": 2.04, "rev-vdW-DF2": 2.08, "optB88-vdW": 2.02, "HSE06-D3(BJ)": 2.04, "ωB97M-V": 2.03}, "log10_rate_constant_per_second": {"r²SCAN+rVV10": [-14.2, -9.6, -6.4], "rev-vdW-DF2": [-14.6, -9.9, -6.7], "optB88-vdW": [-13.9, -9.3, -6.2], "HSE06-D3(BJ)": [-14.2, -9.5, -6.4], "ωB97M-V": [-14.0, -9.4, -6.3], "spread": [0.7, 0.6, 0.5]}}, "log10_reverse_rate_constant_per_second": {"r²SCAN+rVV10": [-6.9, -3.3, -0.8], "rev-vdW-DF2": [-7.3, -3.6, -1.1], "optB88-vdW": [-6.9, -3.3, -0.8], "HSE06-D3(BJ)": [-7.8, -4.0, -1.4], "ωB97M-V": [-6.4, -2.8, -0.4], "spread": [1.4, 1.2, 1.0]}, "log10_chance_that_a_colliding_molecule_reacts_before_it_leaves": {"r²SCAN+rVV10": [-24.1, -21.5, -19.8], "rev-vdW-DF2": [-26.8, -23.7, -21.6], "optB88-vdW": [-21.7, -19.5, -18.1], "HSE06-D3(BJ)": [-24.5, -21.9, -20.0], "ωB97M-V": [-22.1, -19.9, -18.5], "spread": [5.1, 4.2, 3.5]}, "log10_rate_per_site_per_second_if_it_were_the_only_reaction": {"r²SCAN+rVV10": [-20.0, -17.4, -15.8], "rev-vdW-DF2": [-22.7, -19.7, -17.6], "optB88-vdW": [-17.5, -15.5, -14.1], "HSE06-D3(BJ)": [-20.4, -17.8, -16.0], "ωB97M-V": [-18.0, -15.9, -14.5], "spread": [5.2, 4.2, 3.5]}}]}}, "on_the_layer_with_one_molecule_missing": {"the_layer_alone": {"room_above_the_roomiest_site_Å": 3.8, "gap_eV": {"r²SCAN+rVV10": 4.26, "HSE06-D3(BJ)": 5.38}, "band_edges_from_the_vacuum_eV": {"r²SCAN+rVV10": {"highest_filled": -6.67, "lowest_empty": -2.4}, "HSE06-D3(BJ)": {"highest_filled": -7.34, "lowest_empty": -1.96}}, "dipole_e_Å": -0.08}, "binding": {"value": {"quantity": "adsorption energy of the whole precursor, which is negative where it binds", "eV": {"r²SCAN+rVV10": -1.0, "HSE06-D3(BJ)": -1.13, "optB88-vdW": -1.22, "rev-vdW-DF2": -0.87, "ωB97M-V": -1.1}, "agreement": "The slab's 5 methods with dispersion agree on the sign, and span 0.35 eV, or 35% of r²SCAN+rVV10's value."}, "held_by": "no bond or hydrogen bond, going by distances", "shortest_distances_Å": {"its C to the face's H": 2.23}, "height_of_its_Hf_above_the_undisturbed_layer's_highest_heavy_atom_Å": 1.8, "bader_charge_of_the_bound_molecule_e": 0.03}, "reactions": [{"sort": "exchange of its NMe₂ with the face's O–H", "equation": "O–H* + HfCp(NMe₂)₃ → O–Hf(C₅H₅)(NMe₂)₂* + HNMe₂"}, {"sort": "an attack at the N that anchors the inhibitor, with a ligand going to the face's Hf", "equation": "[C₂H₂N₃]* + HfCp(NMe₂)₃ → NMe₂* + [C₂H₂N₃]Hf(C₅H₅)(NMe₂)₂*", "outcome": "DFT converged a saddle. On the way in between the inhibitors, the potential found no hump that lay above both its own top of the reaction and a level 1.1 eV under the gas.", "doubts": ["Some of these results are doubtful; see the notes after them."], "values": [{"quantity": "energy of the saddle, from the layer and the gas apart", "eV": {"r²SCAN+rVV10": 0.42, "HSE06-D3(BJ)": 0.31, "optB88-vdW": 0.25, "rev-vdW-DF2": 0.68, "ωB97M-V": 0.29}, "agreement": "The slab's 5 methods with dispersion agree on the sign, and span 0.43 eV, or 102% of r²SCAN+rVV10's value."}, {"quantity": "barrier, from the bound precursor to the saddle", "eV": {"r²SCAN+rVV10": 1.43, "HSE06-D3(BJ)": 1.44, "optB88-vdW": 1.47, "rev-vdW-DF2": 1.55, "ωB97M-V": 1.38}, "agreement": "The slab's 5 methods with dispersion span 0.17 eV, or 12% of r²SCAN+rVV10's value."}, {"quantity": "reaction energy with all the products on the surface, from the layer and the gas apart", "eV": {"r²SCAN+rVV10": -0.76, "HSE06-D3(BJ)": -0.82, "optB88-vdW": -0.92, "rev-vdW-DF2": -0.52, "ωB97M-V": -0.84}, "agreement": "The slab's 5 methods with dispersion agree on the sign, and span 0.40 eV, or 53% of r²SCAN+rVV10's value."}], "states": [{"state": "the reaction's top", "energy_eV": 0.42, "lengths_Å": {"Hf126–N120": 2.26, "N138–Hf73": 2.49, "Hf126–N138": 2.87, "N120–Hf73": 3.84}, "height_of_its_Hf_above_the_undisturbed_layer's_highest_heavy_atom_Å": 0.4, "other_changes_among_the_surface's_own_bonds": "O70–H96 formed", "bonded_neighbours_Å": {"Hf73": "O59 2.06, O76 2.06, O77 2.10, O63 2.11, O66 2.27, O67 2.41, N138 2.49", "N120": "C121 1.35, C119 1.35, Hf126 2.26", "Hf126": "N156 2.05, N147 2.05, N120 2.26, C131 2.50, C130 2.52, C127 2.53, C129 2.63, C128 2.64", "N138": "C139 1.46, C137 1.47, Hf73 2.49"}, "bader_charges_e": {"Hf73": 2.7, "N120": -1.36, "Hf126": 2.37, "N138": -1.19}, "gap_eV": {"r²SCAN+rVV10": 2.86, "HSE06-D3(BJ)": 3.8}, "dipole_e_Å": 0.47}, {"state": "the products on the surface", "energy_eV": -0.76, "lengths_Å": {"Hf126–N120": 2.26, "N138–Hf73": 2.18, "Hf126–N138": 4.53, "N120–Hf73": 4.91}, "height_of_its_Hf_above_the_undisturbed_layer's_highest_heavy_atom_Å": 1.1, "other_changes_among_the_surface's_own_bonds": "O70–H96 formed", "bonded_neighbours_Å": {"Hf73": "O76 2.06, O63 2.11, O59 2.12, O77 2.12, O66 2.26, O67 2.43, N138 2.18", "N120": "C119 1.36, C121 1.36, Hf126 2.26", "Hf126": "N147 2.00, N156 2.04, N120 2.26, C130 2.46, C129 2.47, C131 2.50, C128 2.53, C127 2.53, C146 2.81", "N138": "C137 1.43, C139 1.45, Hf73 2.18"}, "bader_charges_e": {"Hf73": 2.7, "N120": -1.36, "Hf126": 2.33, "N138": -1.23}, "gap_eV": {"r²SCAN+rVV10": 2.74, "HSE06-D3(BJ)": 3.62}, "dipole_e_Å": 0.94}], "notes_on_the_results": {"doubts": ["Its saddle wasn't followed down to the reactants and the products."]}}], "not_searched": ["The clean face's reaction O–H* + HfCp(NMe₂)₃ → O–Hf(NMe₂)₃* + CpH wasn't searched here.", "The clean face's reaction HfCp(NMe₂)₃ → Hf(C₅H₅)(NMe₂)₂* + NMe₂* wasn't searched here."], "rates": {"celsius": [150, 250, 350], "gas_pressure_Pa": 10, "log10_collisions_with_a_site_per_second": [4.1, 4.1, 4.0], "the_whole_molecule": {"vibrations": "estimated", "entropy_of_adsorption_J_per_mol_K_at_250_C_and_1_bar": -215, "desorption": {"log10_prefactor_per_second_at_250_C": 19.1, "arrhenius_activation_energy_eV_at_250_C": {"r²SCAN+rVV10": 0.89, "rev-vdW-DF2": 0.76, "optB88-vdW": 1.1, "HSE06-D3(BJ)": 1.02, "ωB97M-V": 0.98}, "log10_rate_constant_per_second": {"r²SCAN+rVV10": [8.5, 10.5, 11.9], "rev-vdW-DF2": [10.1, 11.8, 13.0], "optB88-vdW": [5.9, 8.5, 10.2], "HSE06-D3(BJ)": [7.0, 9.3, 10.9], "ωB97M-V": [7.4, 9.6, 11.1], "spread": [4.2, 3.3, 2.8]}}, "log10_share_of_sites_taken_if_it_did_not_react": {"r²SCAN+rVV10": [-4.4, -6.5, -7.9], "rev-vdW-DF2": [-5.9, -7.7, -8.9], "optB88-vdW": [-1.8, -4.4, -6.1], "HSE06-D3(BJ)": [-2.8, -5.2, -6.8], "ωB97M-V": [-3.3, -5.6, -7.1], "spread": [4.1, 3.3, 2.8]}}, "reactions": [{"equation": "O–H* + HfCp(NMe₂)₃ → O–Hf(C₅H₅)(NMe₂)₂* + HNMe₂"}, {"equation": "[C₂H₂N₃]* + HfCp(NMe₂)₃ → NMe₂* + [C₂H₂N₃]Hf(C₅H₅)(NMe₂)₂*, where the inhibitor's group is in square brackets", "note": "By r²SCAN+rVV10 at 350 °C its product mostly falls back, so its rate rests on the assumed further step, and would be higher if that is quicker.", "vibrations": "calculated and estimated", "over_its_transition_state_from_the_bound_molecule": {"log10_prefactor_per_second_at_250_C": 9.2, "log10_rate_constant_per_second": {"r²SCAN+rVV10": [-8.3, -5.0, -2.7], "rev-vdW-DF2": [-9.7, -6.1, -3.7], "optB88-vdW": [-8.8, -5.4, -3.0], "HSE06-D3(BJ)": [-8.4, -5.1, -2.8], "ωB97M-V": [-7.8, -4.5, -2.3], "spread": [1.9, 1.6, 1.4]}}, "log10_rate_per_site_per_second_if_it_were_the_only_reaction": {"r²SCAN+rVV10": [-12.7, -11.5, -11.9], "rev-vdW-DF2": [-15.7, -13.9, -13.8], "optB88-vdW": [-10.6, -9.9, -10.5], "HSE06-D3(BJ)": [-11.3, -10.5, -11.3], "ωB97M-V": [-11.0, -10.3, -11.1], "spread": [5.1, 4.0, 3.3]}}]}}, "run_times": ["annealing of the layer with the learned potential PET-MAD and D3(BJ), 2 runs (125 to 130 atoms): 246 to 343 s each on 16 vCPUs (AMD EPYC, Intel Xeon).", "search for the precursor's poses on the layer with the learned potential PET-MAD and D3(BJ), 2 runs (163 to 168 atoms): 1,257 to 1,303 s each on 16 vCPUs (AMD EPYC).", "search for the precursor's reaction in the layer with the learned potential PET-MAD and D3(BJ), 4 runs (163 to 168 atoms): 2,728 to 6,705 s each on 16 vCPUs (AMD EPYC, Intel Xeon).", "r²SCAN+rVV10 relaxation of a molecule in the DFT code, with the learned potential PET-MAD choosing the steps (38 atoms): 79 s on 16 vCPUs (AMD EPYC).", "r²SCAN+rVV10 single point of a molecule in the DFT code, with a search for lower electronic states (38 atoms): 49 s on 16 vCPUs (AMD EPYC).", "r²SCAN+rVV10 relaxation, with the learned potential PET-MAD choosing the steps, 18 runs (125 to 168 atoms): 49 to 350 s each on 16 vCPUs (AMD EPYC, Intel Xeon).", "anneals by molecular dynamics, and relaxations with a learned potential, and not DFT, 7 runs (163 to 168 atoms): 75 to 165 s each on one shared H100.", "r²SCAN+rVV10 single point, with a search for lower electronic states, 15 runs (125 to 168 atoms): 221 to 861 s each on 16 vCPUs (AMD EPYC, Intel Xeon).", "r²SCAN+rVV10 search for a saddle in the DFT code, with the learned potential PET-MAD choosing the steps, 5 runs (163 to 168 atoms): 236 to 1,111 s each on 16 vCPUs (AMD EPYC, Intel Xeon).", "r²SCAN+rVV10 relaxation of a molecule in the DFT code, with the learned potential PET-MAD choosing the steps (10 atoms): 20 s on 8 vCPUs (AMD EPYC).", "r²SCAN+rVV10 single point of a molecule in the DFT code, with a search for lower electronic states (10 atoms): 21 s on 8 vCPUs (AMD EPYC).", "rev-vdW-DF2 single point, with a search for lower electronic states, 2 runs (125 to 130 atoms): 66 to 207 s each on 16 vCPUs (AMD EPYC, Intel Xeon).", "optB88-vdW single point, with a search for lower electronic states, 2 runs (125 to 130 atoms): 62 to 66 s each on 16 vCPUs (AMD EPYC).", "HSE06-D3(BJ) single point, with a search for lower electronic states, 2 runs (125 to 130 atoms): 440 to 582 s each on 16 vCPUs (AMD EPYC).", "ωB97M-V single point, with a search for lower electronic states, 2 runs (125 to 130 atoms): 1,757 to 3,409 s each on 16 vCPUs (AMD EPYC, Intel Xeon).", "rev-vdW-DF2 single point of a molecule in the DFT code, with a search for lower electronic states (38 atoms): 27 s on 16 vCPUs (AMD EPYC).", "optB88-vdW single point of a molecule in the DFT code, with a search for lower electronic states (38 atoms): 33 s on 16 vCPUs (AMD EPYC).", "HSE06-D3(BJ) single point of a molecule in the DFT code, with a search for lower electronic states (38 atoms): 15 s on one H200.", "ωB97M-V single point of a molecule in the DFT code, with a search for lower electronic states (38 atoms): 43 s on one H200.", "rev-vdW-DF2 single point of a molecule in the DFT code, with a search for lower electronic states (10 atoms): 14 s on 8 vCPUs (AMD EPYC).", "optB88-vdW single point of a molecule in the DFT code, with a search for lower electronic states (10 atoms): 15 s on 8 vCPUs (AMD EPYC).", "HSE06-D3(BJ) single point of a molecule in the DFT code, with a search for lower electronic states (10 atoms): 18 s on 8 vCPUs (AMD EPYC).", "ωB97M-V single point of a molecule in the DFT code, with a search for lower electronic states (10 atoms): 42 s on 8 vCPUs (AMD EPYC).", "rev-vdW-DF2 single points on 6 structures in the DFT code, with a search for lower electronic states (168 atoms): 902 s on 16 vCPUs (Intel Xeon).", "optB88-vdW single points on 6 structures in the DFT code, with a search for lower electronic states (168 atoms): 381 s on 16 vCPUs (AMD EPYC).", "HSE06-D3(BJ) single points on 6 structures in the DFT code, with a search for lower electronic states (168 atoms): 6,790 s on 16 vCPUs (Intel Xeon).", "ωB97M-V single points on 6 structures in the DFT code, with a search for lower electronic states (168 atoms): 24,755 s on 16 vCPUs (Intel Xeon).", "r²SCAN+rVV10 force constants by finite differences in the DFT code, 9 runs (38 to 168 atoms): 213 to 3,876 s each on 16 vCPUs (AMD EPYC, Intel Xeon).", "r²SCAN+rVV10 held relaxation, with the learned potential PET-MAD choosing the steps (163 atoms): 301 s on 16 vCPUs (Intel Xeon).", "rev-vdW-DF2 single points on 7 structures in the DFT code, with a search for lower electronic states (163 atoms): 1,299 s on 16 vCPUs (Intel Xeon).", "optB88-vdW single points on 7 structures in the DFT code, with a search for lower electronic states (163 atoms): 687 s on 16 vCPUs (Intel Xeon).", "HSE06-D3(BJ) single points on 7 structures in the DFT code, with a search for lower electronic states (163 atoms): 3,976 s on 16 vCPUs (AMD EPYC).", "ωB97M-V single points on 7 structures in the DFT code, with a search for lower electronic states (163 atoms): 17,476 s on 16 vCPUs (Intel Xeon)."]}